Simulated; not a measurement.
{"formula": "YAgOTe", "space_group": "P4/nmm", "property": "Bader charges", "method": {"name": "r²SCAN, with Bader's analysis of the density", "program": "our DFT code", "known_error": "In our tests on over 100 crystals, our DFT code's and VASP's mean charges of an element differed by 0.01 e in the median, and by about 0.3 e at most, in perchlorates, where our DFT code's match a calculation with all the electrons."}, "notes": ["A Bader charge is not an oxidation state: in a salt it's usually smaller, and in an alloy it also counts how the atoms share the space.", "Our own script averages the atoms' charges, and gives any maximum of the density on a bond between two like atoms of a non-metal or metalloid to those atoms.", "The values leave out spin–orbit coupling.", "The remaining notes are on the crystal's structure and ground state.", "r²SCAN puts Cu's and Ag's filled d levels too high, so such a compound's gap is typically 0.6 to 1.1 eV too narrow, and can close.", "With spin–orbit coupling a gap in r²SCAN is usually too narrow, so it needn't be nearer the real one than the gap without."], "values": {"mean_charges_e": {"Ag": 0.17, "Y": 2.14, "O": -1.44, "Te": -0.87}, "mean_basin_volumes_Å3": {"Ag": 19.0, "Y": 14.2, "O": 13.5, "Te": 35.0}}, "structure": {"origin_choice": 2, "cell": {"a": 4.04, "c": 10.012}, "sites": [["Ag", "2a", 0.75, 0.25, 0], ["Y", "2c", 0.25, 0.25, 0.3954], ["O", "2b", 0.75, 0.25, 0.5], ["Te", "2c", 0.25, 0.25, 0.7903]], "relaxed_in": "r²SCAN", "starting_structure": "a calculated one from the Alexandria database"}, "ground_state": {"method": "r²SCAN", "program": "our DFT code", "energy_above_hull_meV_per_atom": 36, "magnetic_order": "none"}, "run_times": {"this_property": ["Our DFT code, r²SCAN single point with Bader charges (8 atoms, 256 k-points): 11 s on 4 vCPUs (AMD EPYC)."]}}